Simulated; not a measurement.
{"material": "bilayer CrSe₂", "family": "van der Waals bilayers", "design": {"layer": "CrSe2"}, "joint": "bilayer CrSe₂", "method": "Two layers in vacuum, at 0 K, with their atoms and lattice relaxed in r²SCAN+rVV10 (PAW, 500 eV, and 700 eV for the lattice). They are also pressed up to 1.2 Å closer and relaxed again, and the lower minimum is kept. Stiffnesses are those between the layers' centres of mass, with each plane of atoms free to move as a whole, and that for shear is the mean of two directions. The parted layers keep the joint's lattice. Where a crystal has two unlike gaps that alternate, only one is calculated. Band gaps are found on a k-mesh, where any spin–orbit shift is r²SCAN's, and any shift to HSE06 is interpolated from a mesh that may be coarser. Energies and forces have no spin–orbit coupling or dipole correction. No other stacking, magnetic order or charge-density wave is sought.", "check_against_measurements": {"summary": "Against the shear modes of few-layer graphene, hBN and 18 stacks of chalcogenides, measured by Raman scattering or pump and probe, the mean shear stiffness was 38% off in a change between two of them, and it met the check's bar only without Bi₂Te₃ (Zhao et al., 2014), which had been set aside beforehand. It was too low in every case, and by 26 to 62% in the tellurides, among them MnBi₂Te₄ (Bartram et al., 2022), the only magnet or ternary, and one crystal's softer direction was threefold off (Froehlicher et al., 2017). Against breathing modes the normal stiffness was too low in 17 of 20 crystals, and most of its error is from Bi₂Te₃ and MnBi₂Te₄, whose measurements others contradict. The gap was 0.15 Å wider on average than 26 bulk crystals' (Crystallography Open Database), or 0.08 Å without the four whose outermost atoms are pnictogens. The work of separation missed its bar, and at 0.19 J/m² off in a change did no better than predicting none.", "properties": {"shear stiffness": {"bar": "met", "least_change_taken_as_resolved": "40%"}, "normal stiffness": {"bar": "missed, with an error in a change of 76% on all 20 crystals, against a bar of 28%, and 104% for predicting no change", "least_change_taken_as_resolved": "80%"}, "gap between the layers": {"bar": "missed, with an error in a change of 0.33 Å, against a bar of 0.15, and 0.64 for predicting no change", "least_change_taken_as_resolved": "0.35 Å"}}, "failed": {"work of separation": "an error in a change of 0.19 J/m², against a bar of 0.10 and 0.19 for predicting no change"}}, "start": "The layers began as they lie in a library's structure of the crystal, which a learned potential had relaxed. Their gap began at 2.92 Å. Once relaxed, they were pressed 1.2 Å closer and relaxed again, which led to the same energy, within 0.002 J/m².", "spins": "The spins began parallel. The cell's moment is 4.52 μB.", "k_mesh": [18, 18], "values": {"normal_stiffness_GPa_per_nm": 77.6, "breathing_mode_per_cm": 36.1, "breathing_mode_share_of_rigid_motion": 0.99, "shear_stiffness_GPa_per_nm": 32.3, "shear_modes_per_cm": [23.3, 23.3], "gap_between_outermost_nuclei_angstrom": 2.831, "nearest_atoms": "Se–Se", "nearest_distance_angstrom": 3.47, "work_of_separation_J_per_m2": 0.438, "rigid_pull_angstrom_and_J_per_m2": [[-0.36, 0.0904], [-0.18, 0.0178], [0.0, 0.0], [0.18, 0.0128], [0.36, 0.0448], [0.54, 0.0841], [0.72, 0.1225], [0.9, 0.16], [1.08, 0.1953]], "one_layer_as_it_lies_in_the_joint": {"method": "r²SCAN+rVV10 without spin–orbit coupling", "band_gap_eV": 0}, "bilayer": {"method": "r²SCAN+rVV10 without spin–orbit coupling", "band_gap_eV": 0}}, "structure_before_relaxing": {"lattice_angstrom": [[3.5281, 0.0, 0.0], [-1.764, 3.0554, 0.0], [0.0, 0.0, 22.68]], "symbols": ["Cr", "Se", "Se", "Cr", "Se", "Se"], "positions_angstrom": [[0.0, 0.0, 8.453], [1.764, 1.018, 7.027], [0.0, 2.037, 9.88], [0.0, 0.0, 14.227], [1.764, 1.018, 12.8], [0.0, 2.037, 15.653]], "layer": [0, 0, 0, 1, 1, 1]}, "structure": {"lattice_angstrom": [[3.473, 0.0, 0.0], [-1.7365, 3.0077, 0.0], [0.0, 0.0, 25.92]], "symbols": ["Cr", "Se", "Se", "Cr", "Se", "Se"], "positions_angstrom": [[0.0, 0.0, 10.082], [1.736, 1.003, 8.602], [0.0, 2.005, 11.544], [0.0, 0.0, 15.838], [1.736, 1.003, 14.376], [0.0, 2.005, 17.318]], "layer": [0, 0, 0, 1, 1, 1]}, "run_times": ["r²SCAN+rVV10 relaxation of the lattice in the DFT code, 2 runs (6 atoms): 58 to 78 s each on 16 vCPUs (AMD EPYC).", "r²SCAN+rVV10 relaxation, 3 runs (3 to 6 atoms): 7 to 64 s each on 16 vCPUs (AMD EPYC, Intel Xeon).", "r²SCAN+rVV10 single points, 13 runs (6 atoms): 17 to 156 s each on 16 vCPUs (AMD EPYC, Intel Xeon).", "r²SCAN+rVV10 band edges, 2 runs (3 to 6 atoms): 12 to 15 s each on 16 vCPUs (AMD EPYC, Intel Xeon)."]}